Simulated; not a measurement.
{"material": "amorphous Ga₂O₃", "defect": "Cd in place of Ga", "method": "These results are calculated by density functional theory, in the hybrid HSE06 unless a key names another functional. The film is modelled by 6 periodic cells, with no surface, which were chosen from 8 for a low energy and a wide gap. First the learned potential PET-MAD-S 1.6 quenched them from the melt at about 50 K/ps, with springs to keep hot anions from pairing. r²SCAN then aged each by keeping whichever of over 100 local disturbances lowered it, and r²SCAN+rVV10 relaxed it to zero stress. Plain r²SCAN then relaxed its atoms once more. Each site is a random Ga atom of a cell. The film only relaxes about the defect, and isn't melted or annealed with it, so an impurity that was there during growth may be bonded otherwise. Our plane-wave PAW DFT code relaxed each charge at fixed volume and spin, first in r²SCAN (500 eV) from distorted starts and from the neighbouring charges' structures, and then in HSE06 (450 eV) from the best of those, at the k-point (¼, ¼, ¼), with Γ too for the band edges. Spin–orbit coupling and zero-point motion are left out. Charged cells have Kumagai and Oba's correction, and vertical levels that of Gake et al., both in our own code, with the film's dielectric constants from perturbation theory in r²SCAN, at Γ in one to three of its cells.", "known_error": "In our tests, mostly on vacancies, H and main-group guests in oxides and nitrides, a site's thermodynamic level in HSE06 moved by 0.05 eV in VASP at the same structures (root mean square), by 0.2 in a cell four times as large, and by 0.2 with 60% more starts, which moved a mean of six sites by 0.1. Most hardly moved, and a few by 1 eV or more. Those starts moved HSE06's vertical levels by 0.4 eV, and formation energies in both HSE06 and r²SCAN by 0.2, apart from two sites in Si₃N₄. Where we compared them, HSE06's gaps of such cells lay from about 1.5 eV under measured ones (SiO₂ and AlN) to about 1 over (Nb₂O₅), so whether a level near an edge is in a real film's gap isn't settled.", "check_against_measurements": "In HSE06, eleven vertical levels in amorphous oxides were 0.9 eV from measured absorption, photoemission and detrapping energies (root mean square), which misses our bar of 0.6, though an absorption also has the attraction that these leave out. The error in a change was 1.2 eV, against 2.1 for predicting none. HSE06's thermodynamic levels in two silicate glasses failed against redox potentials in melts: under 80% of pairs were in order, and changes were worse than predicting none. A melt compensates each charge and these cells don't, and the errors follow the defect's charge, by about 1 eV for each unit.", "definitions": "A level is the Fermi level at which two relaxed charges are equal in energy, whatever barrier lies between them. A vertical level keeps the atoms of its first charge, and has no attraction between electron and hole. Each method's edges are its own highest filled and lowest empty levels of the same cell with nothing added. They can be tail states, and they and the film's own traps can lie on the miscoordinated atoms that a fast quench leaves. U is the level at which a charge gains an electron less that at which it loses one. It is given only at sites where every carrier is on or beside the defect, and the spin on the Cd changes in both steps with no bond between anions made or broken, so its mean needn't be the difference of the mean levels. A carrier counts as spread if under about half of it lies in a sphere of 15 atoms' volume. So small a cell can't hold a shallow, hydrogen-like state. A state with no unpaired electron is spin-restricted. Each method has its own state of each charge, which is the lowest that it found, except that one with a spread carrier has to be 0.7 eV lower to count, and one with a carrier trapped elsewhere 0.5 eV. Charges that weren't tried can be lower, as the film itself can trap further carriers. A bond is any contact within 0.45 Å of the covalent radii's sum that no third atom bridges at over 80°. Formation energies have the Fermi level at the method's own valence edge, and exchange atoms with hcp Cd and α-Ga. They leave out what the glass itself gained, where undoing the defect shows a gain. If the Cd held all the change, its formal valence would be the charge plus 3. An atom's spin or share is that in its Voronoi cell.", "charges_tried": ["0", "−1"], "site": "2 of 6", "place_angstrom": [10.79, 3.38, 7.6], "bonds_of_the_Ga_that_was_there_in_r2scan": "O at 1.78, O at 1.86, O at 1.88, O at 1.91 Å", "the_host_cells_atoms_by_number_of_bonds_in_r2scan": {"Ga": {"4": 19, "5": 19, "6": 4}, "O": {"2": 2, "3": 53, "4": 8}}, "structure_before_relaxing_made_from_the_r2scan_host": {"lattice_angstrom": [[10.772, 0.074, 0.26], [0.074, 10.744, 0.221], [0.26, 0.223, 10.659]], "positions_angstrom": {"Ga1": [8.66, 9.15, 8.93], "Ga2": [5.09, 0.14, 0.2], "Ga3": [2.61, 4.61, 4.23], "Ga4": [6.27, 3.37, 10.54], "Ga5": [1.39, 2.46, 10.1], "Ga6": [2.58, 6.67, 6.36], "Ga7": [7.23, 2.0, 4.93], "Ga8": [5.84, 1.56, 8.2], "Ga9": [10.03, 5.46, 1.34], "Ga10": [8.7, 2.37, 1.81], "Ga11": [0.92, 3.1, 2.36], "Ga12": [4.63, 1.23, 5.63], "Ga13": [4.9, 5.85, 9.79], "Ga14": [5.24, 5.26, 2.27], "Ga15": [0.95, 8.96, 5.02], "Ga16": [7.4, 4.46, 7.57], "Ga17": [3.65, 9.39, 5.98], "Ga18": [5.76, 6.94, 7.0], "Ga19": [5.61, 9.08, 8.8], "Ga20": [10.11, 10.98, 7.26], "Ga21": [9.74, 5.95, 9.29], "Ga22": [10.93, 10.79, 10.36], "Ga23": [0.41, 8.39, 1.91], "Ga24": [4.31, 2.28, 2.69], "Ga25": [1.49, 1.57, 4.85], "Ga26": [3.27, 7.55, 3.47], "Ga27": [2.95, 7.79, 0.25], "Ga28": [2.09, 5.26, 9.38], "Ga29": [6.81, 7.63, 3.38], "Ga30": [5.12, 10.07, 3.13], "Ga31": [4.14, 4.08, 7.22], "Ga32": [7.16, 9.95, 5.97], "Ga33": [2.99, 10.2, 9.19], "Ga34": [10.86, 6.23, 4.3], "Ga35": [8.72, 1.88, 9.46], "Ga36": [8.7, 7.21, 5.88], "Ga37": [7.86, 4.56, 4.27], "Ga38": [0.92, 8.17, 8.23], "Ga39": [8.25, 9.91, 1.34], "Ga40": [9.87, 0.3, 3.76], "Ga41": [7.17, 7.0, 0.48], "O42": [4.91, 7.31, 8.68], "O43": [9.12, 5.75, 4.71], "O44": [6.49, 4.9, 9.56], "O45": [9.9, 7.72, 8.8], "O46": [0.0, 9.32, 3.41], "O47": [5.4, 2.18, 4.23], "O48": [10.19, 9.26, 0.9], "O49": [7.25, 8.33, 9.73], "O50": [1.88, 8.6, 6.65], "O51": [7.67, 6.41, 7.15], "O52": [7.63, 8.35, 4.84], "O53": [10.49, 6.78, 2.52], "O54": [9.76, 1.83, 7.86], "O55": [1.87, 6.68, 4.57], "O56": [4.22, 7.48, 5.95], "O57": [7.63, 2.39, 0.34], "O58": [6.4, 0.94, 6.41], "O59": [3.78, 5.7, 3.22], "O60": [2.92, 0.62, 5.48], "O61": [0.81, 2.96, 5.79], "O62": [2.79, 2.83, 3.59], "O63": [4.08, 10.0, 7.77], "O64": [4.41, 2.29, 7.21], "O65": [3.24, 6.23, 10.67], "O66": [2.99, 4.82, 6.01], "O67": [8.68, 9.83, 7.24], "O68": [0.93, 4.59, 3.46], "O69": [6.25, 10.74, 9.34], "O70": [5.49, 6.38, 0.83], "O71": [2.75, 9.14, 4.31], "O72": [7.65, 3.6, 5.84], "O73": [6.44, 10.37, 1.71], "O74": [6.34, 8.75, 7.12], "O75": [7.81, 8.09, 1.88], "O76": [0.24, 10.02, 8.37], "O77": [5.3, 10.18, 4.97], "O78": [8.8, 10.69, 10.13], "O79": [8.27, 0.46, 4.75], "O80": [1.9, 0.68, 9.81], "O81": [10.39, 1.86, 10.51], "O82": [0.31, 10.75, 5.48], "O83": [5.05, 8.21, 3.03], "O84": [5.1, 2.04, 10.06], "O85": [1.62, 6.39, 7.92], "O86": [5.66, 5.04, 6.9], "O87": [9.98, 3.72, 1.88], "O88": [4.32, 9.54, 10.5], "O89": [10.46, 7.62, 5.7], "O90": [0.43, 1.56, 3.26], "O91": [6.69, 5.75, 3.37], "O92": [9.4, 4.57, 8.15], "O93": [3.77, 4.57, 8.93], "O94": [4.09, 0.6, 1.95], "O95": [7.28, 2.7, 8.48], "O96": [0.46, 5.71, 10.17], "O97": [2.0, 8.68, 9.66], "O98": [8.96, 0.56, 2.13], "O99": [8.76, 5.98, 10.94], "O100": [7.85, 2.97, 3.35], "O101": [5.19, 3.55, 1.62], "O102": [2.24, 8.05, 1.91], "O103": [1.3, 3.58, 8.66], "O104": [1.89, 3.05, 0.83], "Cd105": [10.79, 3.38, 7.6]}}, "gap_in_hse06_ev": 3.72, "gap_in_r2scan_ev": 2.51, "levels": [{"charges": "0/−1", "above_valence_edge_in_hse06_ev": 1.4, "below_conduction_edge_in_hse06_ev": 2.32, "above_valence_edge_in_r2scan_ev": 0.59, "notes_on_hse06": ["Here the spin changes on the atoms beside the Cd, and hardly on the Cd itself."]}], "vertical_levels": [{"from_charge": "0", "to_charge": "−1", "above_valence_edge_in_hse06_ev": 2.92, "below_conduction_edge_in_hse06_ev": 0.79}, {"from_charge": "−1", "to_charge": "0", "above_valence_edge_in_hse06_ev": 0.03, "below_conduction_edge_in_hse06_ev": 3.69}], "states_in_hse06": [{"charge": "0", "unpaired_electrons": 1, "carriers": "on or beside the defect", "lowest_of_the_charges_tried_at_fermi_levels": "below 1.40 eV", "formation_energy_in_r2scan_ev": 3.63, "bonds_of_the_added_Cd": "O at 2.10, O at 2.11, O at 2.13, O at 2.18 Å", "atoms_with_most_spin": [{"atom": "O61", "spin": 0.86, "from_the_added_atom_angstrom": 2.1, "bonds": "Ga at 1.87, Cd at 2.10 Å"}], "other_minima": [{"uncorrected_energy_over_this_in_hse06_ev": 0.11, "unpaired_electrons": 1}, {"uncorrected_energy_over_this_in_hse06_ev": 0.52, "unpaired_electrons": 1}], "unpaired_electrons_tried_in_either_method": [1], "starts": {"HSE06": 3, "r²SCAN": 9}, "largest_force_ev_per_angstrom": 0.023, "relaxed_positions_of_atoms_that_moved_over_0.15_angstrom": {"Ga25": [1.64, 1.37, 4.6], "O54": [9.57, 1.76, 7.73], "O61": [1.1, 2.88, 5.57], "O68": [0.87, 4.43, 3.67], "O90": [0.48, 1.46, 3.15], "O92": [9.13, 4.69, 8.32], "O103": [1.47, 3.59, 8.67], "Cd105": [10.72, 3.6, 7.45]}}, {"charge": "−1", "unpaired_electrons": 0, "lowest_of_the_charges_tried_at_fermi_levels": "above 1.40 eV", "formation_energy_in_r2scan_ev": 4.22, "correction_included_in_hse06_ev": 0.01, "bonds_of_the_added_Cd": "O at 2.03, O at 2.15, O at 2.21, O at 2.26 Å", "unpaired_electrons_tried_in_either_method": [0], "starts": {"HSE06": 1, "r²SCAN": 7}, "largest_force_ev_per_angstrom": 0.051, "relaxed_positions_of_atoms_that_moved_over_0.15_angstrom": {"Ga3": [2.51, 4.36, 4.38], "Ga22": [10.78, 10.84, 10.29], "Ga25": [1.58, 1.44, 4.7], "Ga35": [8.92, 2.55, 9.24], "O54": [9.67, 1.87, 7.67], "O57": [7.72, 2.58, 0.25], "O61": [1.36, 3.05, 5.45], "O62": [2.84, 2.76, 3.41], "O78": [8.82, 10.52, 10.15], "O81": [10.38, 1.95, 10.36], "O92": [9.2, 4.45, 8.48], "O103": [1.44, 3.65, 8.68], "Cd105": [10.9, 3.65, 7.24]}}]}